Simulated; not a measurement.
{"formula": "YScCr2O8", "space_group": "F222", "property": "phonon spectrum", "method": {"name": "harmonic phonons by finite displacements in r²SCAN+U", "program": "The DFT code for the forces and phonopy 4.13 for the interpolation, with our own scripts for the force constants and sums", "known_error": "In our tests of r²SCAN on magnetic insulators, mostly with a U, the highest optical frequency at Γ, without any longitudinal shift, was typically 1% from the measured one and at worst 35% (17 crystals), and the entropy, which lacks the spins' part, up to 22% too low (4)."}, "notes": ["The force constants are from frozen waves at 5 distinct wavevectors, on a superlattice that is at least 11 Å across.", "The sums over the modes are given whether or not the crystal survives to each temperature, and leave out anharmonicity, thermal expansion and the spins' part.", "An instability between the calculated wavevectors could be missed, as could a weak one to a uniform strain.", "The Debye temperature is that of a Debye spectrum with the same mean frequency, and can lie far from the usual one, which rests on the sound waves.", "A negative frequency is an imaginary one.", "Wavevectors q are in the reciprocal axes of the conventional cell.", "The remaining notes are on the crystal's structure and ground state.", "r²SCAN+U can choose the wrong magnetic order, or give one to a crystal that really has none.", "With a U, an order of the d orbitals can distort a crystal far more than it really does."], "caution": "Some of these results are doubtful; see the notes after them.", "structure": {"cell": {"a": 6.14, "b": 9.797, "c": 9.885}, "sites": [["Y", "4a", 0, 0, 0], ["Sc", "4d", 0.25, 0.25, 0.75], ["Cr", "4b", 0, 0, 0.5], ["Cr", "4c", 0.25, 0.25, 0.25], ["O", "16k", 0.0681, 0.1561, 0.1625], ["O", "16k", 0.1722, 0.0942, 0.5969]], "relaxed_in": "r²SCAN+U (U = 1 eV on Cr)", "starting_structure": "a calculated one from the Alexandria database"}, "values": {"has_imaginary_modes": false, "highest_frequency_cm-1": 951, "optical_frequencies_at_gamma_cm-1": [86, 133, 133, 136, 148, 150, 177, 198, 210, 216, 225, 256, 261, 267, 271, 281, 313, 314, 315, 370, 387, 392, 396, 430, 438, 751, 762, 771, 780, 841, 853, 880, 908], "frequencies_at_zone_boundary_cm-1": {"q = (1, 0, 0)": [67, 72, 125, 125, 130, 147, 175, 186, 189, 189, 198, 206, 209, 253, 266, 266, 267, 274, 277, 282, 286, 302, 376, 384, 385, 394, 399, 433, 734, 758, 799, 820, 828, 863, 898, 917], "q = (0, 0, 1)": [80, 96, 139, 141, 148, 152, 168, 168, 174, 180, 186, 200, 210, 227, 235, 250, 258, 276, 277, 289, 329, 334, 350, 361, 404, 418, 423, 441, 752, 755, 763, 809, 841, 883, 892, 909], "q = (0, 1, 0)": [80, 94, 134, 139, 155, 166, 167, 168, 172, 185, 191, 198, 221, 227, 232, 251, 263, 269, 281, 298, 318, 319, 356, 360, 405, 407, 433, 441, 749, 760, 799, 809, 823, 856, 872, 941], "q = (1/2, 1/2, 1/2)": [83, 111, 118, 123, 134, 138, 157, 179, 204, 209, 220, 221, 232, 240, 252, 261, 272, 279, 287, 299, 312, 325, 356, 367, 378, 396, 420, 446, 739, 765, 772, 807, 832, 845, 889, 951]}, "dispersion_cm-1": {"(ζ, 0, 0)": {"ζ = 0": [0, 0, 0, 86, 133, 133, 136, 148, 150, 177, 198, 210, 216, 225, 256, 261, 267, 271, 281, 313, 314, 315, 370, 387, 392, 396, 430, 438, 751, 762, 771, 780, 841, 853, 880, 908], "ζ = 1/2*": [78, 82, 107, 114, 117, 130, 143, 162, 210, 212, 219, 228, 230, 245, 267, 275, 275, 294, 299, 302, 304, 318, 354, 356, 369, 383, 420, 445, 755, 756, 779, 791, 835, 844, 881, 948], "ζ = 1": [67, 72, 125, 125, 130, 147, 175, 186, 189, 189, 198, 206, 209, 253, 266, 266, 267, 274, 277, 282, 286, 302, 376, 384, 385, 394, 399, 433, 734, 758, 799, 820, 828, 863, 898, 917]}, "(0, ζ, 0)": {"ζ = 0": [0, 0, 0, 86, 133, 133, 136, 148, 150, 177, 198, 210, 216, 225, 256, 261, 267, 271, 281, 313, 314, 315, 370, 387, 392, 396, 430, 438, 751, 762, 771, 780, 841, 853, 880, 908], "ζ = 1/2*": [-17, 66, 103, 110, 138, 149, 155, 158, 168, 175, 193, 205, 221, 237, 244, 260, 261, 270, 293, 296, 308, 319, 370, 377, 388, 402, 437, 437, 750, 755, 791, 794, 835, 856, 871, 927], "ζ = 1": [80, 94, 134, 139, 155, 166, 167, 168, 172, 185, 191, 198, 221, 227, 232, 251, 263, 269, 281, 298, 318, 319, 356, 360, 405, 407, 433, 441, 749, 760, 799, 809, 823, 856, 872, 941]}, "(0, 0, ζ)": {"ζ = 0": [0, 0, 0, 86, 133, 133, 136, 148, 150, 177, 198, 210, 216, 225, 256, 261, 267, 271, 281, 313, 314, 315, 370, 387, 392, 396, 430, 438, 751, 762, 771, 780, 841, 853, 880, 908], "ζ = 1/2*": [35, 65, 105, 107, 141, 147, 150, 157, 170, 170, 190, 202, 214, 237, 241, 260, 261, 275, 292, 295, 312, 322, 365, 380, 394, 402, 434, 437, 753, 759, 761, 796, 841, 875, 882, 907], "ζ = 1": [80, 96, 139, 141, 148, 152, 168, 168, 174, 180, 186, 200, 210, 227, 235, 250, 258, 276, 277, 289, 329, 334, 350, 361, 404, 418, 423, 441, 752, 755, 763, 809, 841, 883, 892, 909]}}, "density_of_states": {"bin_width_cm-1": 50, "percent_of_modes": [0, 4, 12, 12, 12, 16, 6, 10, 7, 0, 0, 0, 0, 0, 2, 7, 6, 4, 3, 0]}, "mean_frequency_cm-1": 376, "mean_frequency_by_element_cm-1": {"Y": 188, "Sc": 202, "Cr": 398, "O": 415}, "debye_temperature_of_the_mean_frequency_K": 721, "widest_gap_cm-1": 286, "branch_groups": [{"branches": 28, "range_cm-1": [0, 448], "kinetic_energy_percent": {"O": 63, "Cr": 16, "Y": 11, "Sc": 11}}, {"branches": 8, "range_cm-1": [734, 951], "kinetic_energy_percent": {"O": 79, "Cr": 20}}], "zero_point_energy_meV_per_atom": 69.9, "vibrational_free_energy_meV_per_atom": {"50 K": 70, "100 K": 68, "200 K": 59, "298 K": 42, "600 K": -44, "1000 K": -214}, "vibrational_entropy_J_per_K_mol_atoms": {"50 K": 1.0, "100 K": 4.7, "200 K": 12.9, "298 K": 19.7, "600 K": 34.4, "1000 K": 46.4}, "isochoric_heat_capacity_J_per_K_mol_atoms": {"50 K": 2.6, "100 K": 8.3, "200 K": 15.3, "298 K": 18.7, "600 K": 22.8, "1000 K": 24.1}, "isochoric_specific_heat_at_298_K_J_per_g_K": 0.615, "mean_on_site_force_constant_N_per_m": {"Y": 223, "Sc": 129, "Cr": 723, "O": 227}, "rms_displacement_along_one_axis_at_298_K_Å": null, "rms_displacement_along_one_axis_at_0_K_Å": null, "rms_displacement_by_axis_at_298_K_Å": null}, "ground_state": {"method": "r²SCAN+U", "program": "dft", "energy_above_hull_meV_per_atom": 64, "magnetic_order": "ferromagnetic"}, "notes_on_the_results": {"notes": ["With so small a gap the electrons are smeared by 0.15 eV, as a metal's are, which can put some of them across it.", "The band gap in r²SCAN+U is too small for Born charges, so the LO–TO splitting is left out near Γ, and the top of each band of modes may be too low. So may the highest frequency, and any gap between the bands may be too wide or not be real.", "No mode is imaginary at the wavevectors that were calculated. Between them the interpolation dips to 26i cm⁻¹ in a few modes, which is probably its own error. Calculated directly at q = (0, 2/5, 0), where it gave 26i, the lowest mode is 47 cm⁻¹.", "The zone's boundary is listed only where a wave doubles the cell. The softest mode there has 31% of its kinetic energy on Cr, 30% on Y, 29% on O and 10% on Sc.", "The displacements are unsettled and may be far off, and the sums at 50 to 200 K are less sure than the rest, since they rest on the longest waves, which the interpolation makes too soft.", "The forces are those of its calculated ferromagnetic order at 0 K.", "Its d or f orbitals are ordered, and how its modes split depends on which of their states the search found.", "The dispersion's lines are in the reciprocal axes of the conventional cell, and run from Γ up to the wave that doubles the primitive cell. A point with * is interpolated, which is least sure for the lowest branches, and can make a real mode imaginary. Here the interpolation may well make the lowest modes too soft. Without the LO–TO splitting, its longitudinal modes may be too low at ζ = 0, and any interpolated point is less sure.", "The remaining notes are on the crystal's structure and ground state.", "The crystal's structure is within 0.1 Å of space group I-4m2.", "The crystal's relaxation began in space group I-4m2 with 12 atoms in the primitive cell, and didn't keep that symmetry.", "In our tests on oxides of tetravalent or pentavalent Cr, so narrow a gap in r²SCAN with a U was typically a quarter of HSE06's. So it may be several times too narrow, though the only one that we could set against measurement was too wide."]}, "run_times": {"this_property": ["r²SCAN+U single point, 98 runs (spin-polarised): from 58 s (12 atoms, 8×8×8 k-mesh) to 9.0 min (60 atoms, 80 k-points) on 16 vCPUs, summing to 5.2 h.", "phonopy, phonon spectrum and thermal properties from given force constants (12 atoms): 2 s on 4 vCPUs (Intel Xeon).", "phonopy, phonon density of states from given force constants (12 atoms): 2 s on 4 vCPUs (Intel Xeon).", "phonopy, phonon dispersion from given force constants (12 atoms): 2 s on 4 vCPUs (Intel Xeon).", "Together these used 84 vCPU-hours."]}}